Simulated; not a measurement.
{"formula": "Ti5Mn4Ru", "space_group": "P4/mmm", "property": "optical response and colour of a metal", "method": {"name": "r²SCAN", "program": "dft", "known_error": "In our tests on 21 metals, its reflectance near 633 nm missed the measured one by 4 percentage points in the median, but by 19 to 28 in copper, TiN and AuAl₂, and in an earlier test by 38 in VN."}, "notes": ["The spectrum is that of independent particles, without local fields or spin–orbit coupling. The free electrons' damping isn't calculated, but taken as 0.1 eV. The transitions between bands are smeared by 0.1 eV, and their lifetimes, which would smooth peaks and dips, are left out.", "A reflectance is a flat surface's at normal incidence, and the colour is that of its mirror reflection in daylight. They and ε are means over polarisations. The film is free-standing and has that mean ε, and the sunlight is AM1.5G. The sphere is far smaller than the wavelength, and a value for a range is a mean over photon energy. The dip is the lowest clear local minimum from 390 to 750 nm, and its place is only rough.", "These are the figures of the magnetic order that is given, and can change much with that order. The plasma energy and colour can be far off if the moments are false.", "The lowest plasmon is taken as the first energy at which ε₁ rises through zero with an ε₂ under 2, or under 5 if that zero is sharp. The strongest peak of energy loss can lie far higher. Over 8 eV ε₁ often grazes zero, so the plasmon can be many eV wide, and another zero could have counted. Its energy hasn't been tested against measurement.", "The remaining notes are on the crystal's structure and ground state.", "r²SCAN can give a metal moments that are too large, or that the real one lacks, and can choose the wrong order."], "caution": "The crystal's structure or ground state is in some doubt; see the notes after the results.", "structure": {"cell": {"a": 3.033, "c": 15.149}, "sites": [["Ti", "1a", 0, 0, 0], ["Ti", "2g", 0, 0, 0.201], ["Ti", "2g", 0, 0, 0.3985], ["Mn", "2h", 0.5, 0.5, 0.1003], ["Mn", "2h", 0.5, 0.5, 0.2982], ["Ru", "1d", 0.5, 0.5, 0.5]], "relaxed_in": "r²SCAN", "starting_structure": "a calculated one from the Alexandria database"}, "values": {"unscreened_plasma_energy_of_free_electrons_eV": 4.55, "least_unscreened_plasma_energy_over_polarisations_eV": 3.35, "polarisation_of_plasmon_and_onset": "across c", "lowest_plasmon_eV": 9.98, "interband_onset_eV": null, "reflectance_percent": {"450 nm": 48, "550 nm": 48, "633 nm": 48, "650 nm": 48}, "permittivity_at_633_nm": {"ε1": 5.8, "ε2": 18}, "dip_in_reflectance": {"wavelength_nm": 480, "reflectance_percent": 47}, "interband_ε2": {"0.5 eV": 53, "0.75 eV": 42, "1 eV": 32, "1.25 eV": 23, "1.5 eV": 20, "2 eV": 18, "3 eV": 21, "5 eV": 11}, "colour_CIELAB": {"L*": 75, "a*": 1, "b*": 0, "C*": 1}, "sunlight_absorbed_by_an_opaque_piece_percent": 44, "daylight_through_a_10_nm_film_percent": 24, "width_of_hyperbolic_range_eV": 0.0, "absorption_of_a_small_sphere_in_water_um2_per_um3": {"400 to 700 nm": 11, "700 to 1350 nm": 6.1}, "mean_interband_ε2_from_800_to_2500_nm": 32}, "ground_state": {"method": "r²SCAN", "program": "dft", "energy_above_hull_meV_per_atom": 2, "magnetic_order": "ferrimagnetic", "kind_of_order_is_decided_in_this_method": false}, "notes_on_the_results": {"notes": ["The free electrons' plasma energy is 4.55 eV (5.0 across c and 3.3 along c). The plasmon is given for light polarised across c, where the crystal conducts best. That polarisation's ε₁ first rises through zero at 1.50 eV, but with an ε₂ of 20 that is too damped to count as a plasmon. The lowest zero that is sharp, or has little loss, is the plasmon at 9.98 eV.", "Up to 8 eV, the mean ε₂ of the transitions between bands has local peaks of 26 at 3.7 eV and 4.1 at 7.5 eV. For light polarised across c, the ε₂ of the transitions between bands is already over 1 at 0.3 eV, the lowest energy that is looked at, so no onset is given. A clear window, in which it stays under 1 just above the plasmon, is looked for only where the plasmon lies under 5 eV.", "The absorption of a small sphere of it in water has no strong, clear peak between 0.5 and 5 eV, but rises to 37 μm² per μm³ by 5 eV. The sphere's plasmon needs ε₁ near −3.5 and a small ε₂.", "From 3.71 eV to 3.82 eV, ε₁ is negative for one polarisation and positive for another, and that is the widest of several such stretches. But to count as hyperbolic it has to be larger in size than ε₂ in both, and no such range is 0.05 eV wide. Within that stretch it comes nearest at 3.77 eV, where ε is −1.7 + 26i across c and 1.6 + 25i along c.", "The remaining notes are on the crystal's structure and ground state.", "The magnetic order is undecided, since the lowest states are too close to rank with confidence."]}, "run_times": {"this_property": ["r²SCAN single point with independent-particle optics (10 atoms, 676 k-points, 338-point k-mesh for the optics, 165 bands, k·p interpolation between the k-points, spin-polarised): 83 s on 16 vCPUs (AMD EPYC)."]}}